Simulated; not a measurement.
{"formula": "Sm2Ti2O5S2", "space_group": "I4/mmm", "property": "relaxed structure and ground state", "method": {"name": "r²SCAN+D4", "program": "our DFT code", "in_general": "The crystal is relaxed with density functional theory in our DFT code, a plane-wave PAW code, using r²SCAN+D4, with spin. That is r²SCAN, a meta-GGA functional, with the D4 correction for dispersion forces. DFT starts from a learned potential's guess (PET-MAD or PET-OMat) where that lies near the starting structure, and from the starting structure too where the guess goes far. A few collinear magnetic orders are tried wherever a moment survives, and the relaxation keeps the starting symmetry unless such an order lowers it. All this is at 0 K, for perfectly ordered crystals, without zero-point energy, spin–orbit coupling or a Hubbard U. D4 adds an attraction between pairs of atoms, whose strength goes by their elements, their numbers of neighbours and their estimated charges, and a term for triples. For many elements the pairs' strength can change abruptly with the number of neighbours, which put steps of up to 40 meV per atom in the energies of their measured crystals as we scaled the cells. Such steps turned up with Be, Na, Mg, K, Ca, Cr, Mn, Fe, Co, Ni, Rb, Sr, Tc, Ru, Pd, In, Sn, Cs, Ba, Eu, Re, Os, Tl and Pb, though seldom with some of them. Smaller ones, of up to about 7 meV per atom, also turned up with some of the other elements, most often Mo and W.", "caveats": ["Sm's empty 4f level may really lie below the conduction band, and narrow the gap.", "Holding 4f in the core leaves false steps in formation energy. Beyond La's own error against measurement, our sesquioxides in plain r²SCAN are bound too weakly by 0.4 eV for each Pr, 0.25 for Nd and 0.1 for Sm, and too strongly by up to 0.1 for Tb to Er and 0.2 for Tm.", "The steps are smaller in alloys. The energy above competing phases mostly cancels these steps. A frozen 4f shell overstates the lanthanides' contraction. In our r²SCAN tests against measured cells, insulators' volumes were typically 2% too large with Pr or Nd and 1 to 2% too small with Dy to Tm, against 0.5% too large with Y, La or Lu.", "Our PAW files hold the 4f electrons of Sm in the core, as those of a trivalent ion, so its 4f moments and levels are left out unless a method treats that shell by name."]}, "notes": ["Sm is calculated as trivalent, with its 4f electrons held in the core, so their moment and levels are left out. Its PAW file is pslibrary's, regenerated by Quantum ESPRESSO 7.5's atomic code with an added f projector that was set by agreement with VASP.", "Holding 4f in the core leaves false steps in formation energy. Beyond La's own error against measurement, our sesquioxides in plain r²SCAN are bound too weakly by 0.4 eV for each Pr, 0.25 for Nd and 0.1 for Sm, and too strongly by up to 0.1 for Tb to Er and 0.2 for Tm. Gd's and Lu's, with 4f in the valence, are 0.15 and 0.2 too weak on that scale. The steps are smaller in alloys. The energy above competing phases mostly cancels these steps. A frozen 4f shell overstates the lanthanides' contraction. In our r²SCAN tests against measured cells, insulators' volumes were typically 2% too large with Pr or Nd and 1 to 2% too small with Dy to Tm, against 0.5% too large with Y, La or Lu. Sm's empty 4f level may really lie below the conduction band, and narrow the gap."], "values": {"volume_Å3_per_atom": 15.2, "density_g_per_cm3": 5.37, "band_gap_eV": 1.15, "least_direct_gap_eV": 1.15, "magnetic_order_without_4f_moments": "none"}, "structure": {"cell": {"a": 3.808, "c": 23.065}, "sites": [["Sm", "4e", 0, 0, 0.3342], ["Ti", "4e", 0, 0, 0.0777], ["O", "2a", 0, 0, 0], ["O", "8g", 0, 0.5, 0.0973], ["S", "4e", 0, 0, 0.2041]], "relaxed_in": "r²SCAN+D4", "starting_structure": "a measured one from the Crystallography Open Database", "before_relaxation": {"space_group": "I4/mmm", "cell": {"a": 3.819, "c": 22.964}, "sites": [["Sm", "4e", 0, 0, 0.3338], ["Ti", "4e", 0, 0, 0.0781], ["O", "2a", 0, 0, 0], ["O", "8g", 0, 0.5, 0.0975], ["S", "4e", 0, 0, 0.2037]]}}, "measured": ["Measured at an unlisted temperature: a = 3.819 Å and c = 22.964 Å (C. R. Acad. Sci. Paris, T. 1, Serie II 2, 93, 1999; COD 1009075). The relaxed volume is 0.1% smaller. In the measured cell, the relaxed fractional coordinates put every atom within 0.01 Å of its measured place."], "notes_on_the_results": {"notes": ["Relaxed Sm₂Ti₂O₅S₂: space group I4/mmm, 11 atoms in the primitive cell, 15.20 Å³ per atom, 5.37 g/cm³", "Neighbours: Sm has 4 O at 2.47 Å and 5 S (4 at 2.83 and 1 at 3.00 Å). Ti has 5 O (1 at 1.79 and 4 at 1.96 Å) and 1 S at 2.91 Å [TiO₅S octahedron, uneven bonds, angles 77 to 103°]. O1 has 2 Ti at 1.79 Å (180° apart). O2 has 2 Ti at 1.96 Å (153° apart) and 2 Sm at 2.47 Å. S has 5 Sm (4 at 2.83 and 1 at 3.00 Å) and 1 Ti at 2.91 Å. The shortest Sm–Ti distance is 3.37 Å, Ti–Ti 3.58 Å and Sm–Sm 3.81 Å.", "Formation energy: −3.238 eV per atom, from rhombohedral Sm (space group R-3m), ω-Ti (space group P6/mmm; r²SCAN+D4 puts this form 18 meV per atom lower than hcp Ti), O₂ molecules and orthorhombic S₈ (space group Fddd).", "Magnetism: no moments survive from a start with parallel spins. Sm's 4f moment is left out, since its 4f electrons are held in the core.", "Band gap (r²SCAN+D4): 1.15 eV, direct, at Γ."]}, "run_times": {"this_calculation": ["Our DFT code, r²SCAN+D4 single point, 2 runs (11 atoms): 14 s (256 k-points) and 16 s (49 k-points, spin-polarised) on 4 vCPUs (Intel Xeon).", "Our DFT code, r²SCAN+D4 relaxation (11 atoms, 49 k-points, 6 steps): 28 s on 4 vCPUs (Intel Xeon).", "Our DFT code, r²SCAN+D4 single point with band energies, 5 runs (11 atoms, 49 k-points): from 5 s (bands at 14 k-points) to 13 s (bands at 56 k-points) on 4 vCPUs (Intel Xeon), summing to 37 s.", "Together these used 6.3 vCPU-minutes."]}}